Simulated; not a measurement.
{"formula": "CsH2AsO4", "space_group": "Fdd2", "property": "Seebeck coefficient against doping and temperature", "of": {"carriers": "holes"}, "method": {"name": "Boltzmann equation at a constant relaxation time, on r²SCAN's bands with spin–orbit coupling", "program": "The DFT code and BoltzTraP2 26.3.1", "known_error": "In our only tests with gaps over 1 eV in r²SCAN, on three oxides and TiCoSb, whose gaps reach 2.2 eV, it fell short of all 14 measured coefficients, typically by a third."}, "notes": ["BoltzTraP2 interpolated the bands from 92 k-points that symmetry leaves distinct, and misses further points near the edges by about 1 meV.", "Each mass is that of one parabolic band with as many holes and the same conductivity or Seebeck coefficient.", "The values without an axis are for grains of all orientations side by side.", "While one sign of carrier conducts, the coefficient depends on how the relaxation time changes with energy, and not on its length. The second set of values has scattering in proportion to the density of states, which in doped crystals missed measurements by more, nearly always falling short, and sometimes had the wrong sign.", "Doping only moves the Fermi level in the static crystal's bands, which is crude at 10²¹ per cm³. Phonon drag and polarons are left out, and whether the crystal can be so doped or so heated isn't calculated.", "The remaining notes are on the crystal's structure and ground state.", "The gap in r²SCAN is typically 20 to 30% too narrow, by our tests."], "caution": "Some of these results are doubtful; see the notes after them.", "values": {"net_doping_per_cm3": [1e+18, 1e+19, 1e+20, 1e+21], "seebeck_coefficient_microvolt_per_K": {"300 K": [766, 567, 370, 180], "600 K": [824, 626, 427, 229], "900 K": [850, 652, 453, 254]}, "seebeck_coefficient_with_scattering_by_density_of_states_microvolt_per_K": {"300 K": [705, 507, 311, 136], "600 K": [801, 603, 405, 212], "900 K": [838, 639, 441, 244]}, "seebeck_coefficient_by_axis_microvolt_per_K": {"a": {"300 K": [786, 588, 393, 216], "600 K": [869, 670, 472, 275], "900 K": [886, 688, 489, 289]}, "b": {"300 K": [773, 575, 377, 184], "600 K": [818, 620, 422, 221], "900 K": [842, 644, 445, 245]}, "c": {"300 K": [746, 547, 350, 158], "600 K": [804, 606, 408, 209], "900 K": [834, 636, 437, 238]}}, "conductivity_over_relaxation_time_1e18_per_ohm_m_s": {"300 K": [0.0022, 0.022, 0.22, 1.9], "600 K": [0.0014, 0.014, 0.14, 1.3], "900 K": [0.0011, 0.011, 0.11, 1.0]}, "conductivity_over_relaxation_time_by_axis_1e18_per_ohm_m_s": {"a": {"300 K": [0.00092, 0.0092, 0.091, 0.83], "600 K": [0.00082, 0.0082, 0.082, 0.81], "900 K": [0.00074, 0.0074, 0.074, 0.73]}, "b": {"300 K": [0.0034, 0.034, 0.34, 3.1], "600 K": [0.0022, 0.022, 0.22, 2.1], "900 K": [0.0016, 0.016, 0.16, 1.5]}, "c": {"300 K": [0.0023, 0.022, 0.22, 1.9], "600 K": [0.0012, 0.012, 0.12, 1.1], "900 K": [0.00085, 0.0085, 0.084, 0.79]}}, "fermi_level_below_the_valence_band_top_eV": {"300 K": [-0.17, -0.11, -0.05, 0.01], "600 K": [-0.4, -0.28, -0.16, -0.04], "900 K": [-0.65, -0.47, -0.29, -0.1]}, "conductivity_mass_in_electron_masses": {"300 K": [13, 13, 13, 15], "600 K": [20, 20, 20, 21], "900 K": [27, 27, 27, 28]}, "seebeck_mass_in_electron_masses": {"300 K": [8.2, 8.2, 8.2, 8.1], "600 K": [6.5, 6.5, 6.4, 6.1], "900 K": [5.3, 5.3, 5.2, 5.0]}, "highest_power_factor_over_relaxation_time_1e10_W_per_m_K2_s": {"300 K": 6.2, "600 K": 7.0, "900 K": 6.5}, "doping_at_that_power_factor_per_cm3": {"300 K": 1e+21, "600 K": 1e+21, "900 K": 1e+21}, "seebeck_coefficient_at_that_power_factor_microvolt_per_K": {"300 K": 180, "600 K": 229, "900 K": 254}, "gap_of_these_bands_eV": 4.87}, "structure": {"cell": {"a": 11.192, "b": 11.605, "c": 7.887}, "sites": [["Cs", "8a", 0, 0, 0], ["H", "16b", 0.0716, 0.2091, 0.634], ["As", "8a", 0, 0, 0.5195], ["O", "16b", 0.0269, 0.3812, 0.1305], ["O", "16b", 0.1191, 0.0266, 0.3842]], "relaxed_in": "r²SCAN", "starting_structure": "a measured one, of the deuterated compound, from the Crystallography Open Database"}, "ground_state": {"method": "r²SCAN", "program": "dft", "energy_above_hull_meV_per_atom": 0, "magnetic_order": "none"}, "notes_on_the_results": {"notes": ["The holes are so heavy that they may hop rather than move in bands, which the calculation assumes.", "The bands have a gap of 4.87 eV, against a gap of 4.87 eV without spin–orbit coupling.", "Within 0.3 eV of their top, the valence bands have maxima at Γ (one valley), at the zone-boundary point k = (1, 0, 0) (one valley, 0.06 eV lower) and at a point near k = (0, 0.56, 0.28) (2 valleys, in one spin–orbit branch, 0.26 eV lower). Here k is in the reciprocal axes of the conventional cell. Valleys with a barrier of under 15 meV between them count as one. Where the coupling parts the spins, a valley that is named for a point may lie beside it.", "The highest power factor is sought among the dopings of 10¹⁷ to 10²¹ per cm³ that give the coefficient the carriers' own sign, and leave the Fermi level within 0.5 eV of the gap. At 300, 600 and 900 K it is still rising at one of those limits."]}, "run_times": {"this_property": ["r²SCAN+SOC single point with band energies, 3 runs (16 atoms, 32 k-points): from 21 s (bands at 25 k-points) to 29 s (bands at 49 k-points) on 16 vCPUs (AMD EPYC), summing to 73 s.", "BoltzTraP2, band interpolation and Boltzmann transport (16 atoms, 22 bands, 92 irreducible k-points): 11 s on 4 vCPUs (AMD EPYC).", "BoltzTraP2, band interpolation and search for valleys (16 atoms, 22 bands, 92 irreducible k-points): 4 s on 4 vCPUs (AMD EPYC).", "Together these used 20 vCPU-minutes."]}}